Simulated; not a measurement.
{"formula": "VPd2", "space_group": "Immm", "property": "surface energy and work function", "of": {"face": "(1 1 0)", "termination": "VPd2, with VPd2 at 2.23 Å beneath it as cut"}, "method": {"name": "r²SCAN on a slab", "program": "dft", "known_error": "In our r²SCAN tests on four faces of Fe and Ni, work functions were 0.25 to 1.0 eV too low, and Fe's mean surface energy matched measurement; other magnets' are untested."}, "notes": ["The slab was started in the crystal's magnetic order, and no other was tried at the face.", "The surface stress is rough: in our test on one face of a metal, it went from 0.8 to 1.9 N/m with the mesh and the thickness.", "The moments are sizes, for each element's outermost atoms, however deep those lie. Each is within a sphere whose radius is about 0.4 of its atom's shortest bond, so a change in that bond at the face changes the value by that alone.", "The cut breaks 20.6 Pd–Pd (2.75 to 2.76 Å), 20.6 V–Pd (2.71 Å) and 5.2 V–V (2.75 Å) bonds per nm², for the two new faces together.", "The slab is bare and stoichiometric. A learned potential (PET-OMat) chose its cut and starting positions, from which r²SCAN relaxed it. A reconstruction may have been missed, and no other thickness was tried.", "The remaining notes are on the crystal's structure and ground state.", "r²SCAN can give a metal moments that are too large, or that the real one lacks, and can choose the wrong order.", "r²SCAN's large moments on V made several metals' volumes over 5% too large in our tests."], "caution": "The crystal's structure or ground state is in some doubt; see the notes after the results.", "structure": {"cell": {"a": 2.746, "b": 3.805, "c": 8.282}, "sites": [["V", "2a", 0, 0, 0], ["Pd", "4i", 0, 0, 0.3367]], "relaxed_in": "r²SCAN", "starting_structure": "a measured one from the Crystallography Open Database", "slab": {"atoms": 18, "thickness_A": 13.4, "surface_cell": {"a": 4.68, "b": 4.76, "gamma": 119.5}}}, "values": {"surface_energy_J_per_m2": 1.78, "work_function_eV": 4.56, "tensile_surface_stress_averaged_over_directions_N_per_m": 1.0, "outer_atoms_move_out_from_slab_middle_A": {"Pd": -0.01, "V": -0.06}, "moment_within_spheres_of_topmost_atoms_μB": {"V": 2.11}, "their_moment_within_spheres_in_the_crystal_μB": {"V": 1.56}}, "ground_state": {"method": "r²SCAN", "program": "dft", "energy_above_hull_meV_per_atom": 0, "magnetic_order": "antiferromagnetic"}, "notes_on_the_results": {"notes": ["The remaining notes are on the crystal's structure and ground state.", "Learned potentials relaxed some other structures of this formula and put them higher, and DFT didn't calculate them, so one may still be lower.", "In its magnetic order, a distortion strains the crystal by up to 0.3%, which is averaged out in the structure that is given."]}, "run_times": {"this_property": ["The learned potential PET-OMat, first guess at the structure, which DFT may not use (6 atoms): 9 s on 4 vCPUs (AMD EPYC).", "The learned potential PET-OMat, screening and relaxations of candidate slabs, 3 runs (at most 96 atoms): from 22 s (1 face) to 2.0 min (13 faces) on 16 vCPUs, summing to 3.0 min.", "r²SCAN relaxation in a fixed cell, 3 runs (18 atoms, spin-polarised, cell with vacuum): from 76 s (64 k-points, 4 steps) to 3.0 min (56 k-points, 5 steps) on 16 vCPUs (AMD EPYC), summing to 6.4 min.", "r²SCAN single point, 6 runs (spin-polarised): from 61 s (6 atoms, 2,160 k-points) to 3.7 min (18 atoms, 144 k-points, cell with vacuum) on 16 vCPUs, summing to 13 min.", "Together these used 5.9 vCPU-hours.", "These runs were for 3 cuts of its faces together."]}}